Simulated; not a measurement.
{"formula": "Ag2ZnSnTe3S", "space_group": "Cm", "property": "Bader charges", "method": {"name": "r²SCAN+rVV10, with Bader's analysis of the density", "program": "our DFT code", "known_error": "In our tests on over 100 crystals, our DFT code's and VASP's mean charges of an element differed by 0.01 e in the median, and by about 0.3 e at most, in perchlorates, where our DFT code's match a calculation with all the electrons."}, "notes": ["A Bader charge is not an oxidation state: in a salt it's usually smaller, and in an alloy it also counts how the atoms share the space.", "Our own script averages the atoms' charges, and gives any maximum of the density on a bond between two like atoms of a non-metal or metalloid to those atoms.", "Electrons between the atoms, as in an electride, count as an atom's unless the density has a maximum there.", "The values leave out spin–orbit coupling.", "The remaining notes are on the crystal's structure and ground state.", "r²SCAN+rVV10 puts Cu's and Ag's filled d levels too high, so such a compound's gap is typically 0.6 to 1.1 eV too narrow, and can close."], "structure": {"cell": {"a": 8.418, "b": 8.656, "c": 7.628, "beta": 123.26}, "sites": [["Ag", "4b", 0, 0.2216, 0], ["Zn", "2a", 0.4659, 0, 0.4602], ["Sn", "2a", 0.9992, 0, 0.4731], ["Te", "2a", 0.6027, 0, 0.2151], ["Te", "4b", 0.1098, 0.262, 0.721], ["S", "2a", 0.1317, 0, 0.2521]], "relaxed_in": "r²SCAN+rVV10", "starting_structure": "a calculated one from the Open Quantum Materials Database"}, "values": {"mean_charges_e": {"Ag": 0.22, "Zn": 0.69, "Sn": 1.0, "Te": -0.42, "S": -0.84}, "mean_basin_volumes_Å3": {"Ag": 24.0, "Zn": 16.3, "Sn": 24.4, "Te": 38.8, "S": 27.2}}, "ground_state": {"method": "r²SCAN+rVV10", "program": "our DFT code", "energy_above_hull_meV_per_atom": 100, "magnetic_order": "none"}, "run_times": {"this_property": ["Our DFT code, r²SCAN+rVV10 single point with Bader charges (8 atoms, 384 k-points): 20 s on 16 vCPUs (AMD EPYC)."]}}